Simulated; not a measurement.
{"formula": "C10H12N2NiO6S2", "space_group": "P-1", "property": "electric field gradients and quadrupole couplings", "method": {"name": "r²SCAN+rVV10", "program": "our DFT code", "known_error": "In our tests on 74 crystals, none a known magnet or with a U, 83 quadrupole couplings lay typically 10% from the measured ones, but small ones can be far off, and in four salts with nearly degenerate d orbitals Fe's Mössbauer splittings were mostly 1.6 to 3 times too large."}, "notes": ["The gradients are for atoms at rest. Vzz is the tensor's principal value of largest size. A coupling is the size of eQVzz/h, for the isotope's tabulated quadrupole moment Q (Stone, IAEA, INDC(NDS)-0833, 2021). A site's number counts its element's sites in the structure's order.", "The gradient at Ni is less sure than the known error says. In our repeats of gradients over 0.3 × 10²¹ V/m² that passed our other checks, our DFT code's and VASP's sizes differed by over a quarter at 17 of 48 sites of Ni and 12 of 44 of Ir, against 4% of all others.", "The gradients are those of the magnetic state, whose order, uneven filling of the orbitals or slight distortion can give a site a gradient or an asymmetry that the structure's symmetry forbids. Where it makes a site's atoms differ, the largest is given. An NQR line leaves out the hyperfine field of that order, which would split it.", "Our tests had no ²H, and no ¹⁴N in a molecule. Where water or a CH₃, NH₃ or NH₄ group turns, a measured coupling is an average, and can be far smaller.", "The remaining notes are on the crystal's structure and ground state.", "Without a U, the gap in r²SCAN+rVV10 of a compound with moments on an open d shell can be several times too narrow.", "r²SCAN+rVV10 can choose the wrong magnetic order, or give one to a crystal that really has none."], "caution": "Some of these results are doubtful; see the notes after them.", "values": {"sites": {"N": {"Vzz_1e21_V_per_m2": -6.96, "asymmetry": 0.2, "Vzz_axis": "at 59° to its shortest bond (to C)", "isotope": "14N", "quadrupole_coupling_size_MHz": 3.44, "highest_NQR_line_MHz": 2.75}, "H1": {"Vzz_1e21_V_per_m2": 2.75, "asymmetry": 0.07, "isotope": "2H", "quadrupole_coupling_size_MHz": 0.19, "highest_NQR_line_MHz": 0.146}, "H2": {"Vzz_1e21_V_per_m2": 2.83, "asymmetry": 0.08, "isotope": "2H", "quadrupole_coupling_size_MHz": 0.196, "highest_NQR_line_MHz": 0.151}, "H3": {"Vzz_1e21_V_per_m2": 3.18, "asymmetry": 0.15, "isotope": "2H", "quadrupole_coupling_size_MHz": 0.22, "highest_NQR_line_MHz": 0.173}, "H4": {"Vzz_1e21_V_per_m2": 2.68, "asymmetry": 0.08, "isotope": "2H", "quadrupole_coupling_size_MHz": 0.185, "highest_NQR_line_MHz": 0.143}, "H5": {"Vzz_1e21_V_per_m2": 2.91, "asymmetry": 0.05, "isotope": "2H", "quadrupole_coupling_size_MHz": 0.201, "highest_NQR_line_MHz": 0.154}, "H6": {"Vzz_1e21_V_per_m2": 3.44, "asymmetry": 0.14, "isotope": "2H", "quadrupole_coupling_size_MHz": 0.237, "highest_NQR_line_MHz": 0.186}, "Ni": {"Vzz_1e21_V_per_m2": -5.81, "asymmetry": 0.12, "isotope": "61Ni", "quadrupole_coupling_size_MHz": 22.7, "highest_NQR_line_MHz": 11.4}, "C1": {"Vzz_1e21_V_per_m2": 3.16, "asymmetry": 0.51}, "C2": {"Vzz_1e21_V_per_m2": 2.85, "asymmetry": 0.05}, "C3": {"Vzz_1e21_V_per_m2": 3.13, "asymmetry": 0.79}, "C4": {"Vzz_1e21_V_per_m2": 3.24, "asymmetry": 0.81}, "C5": {"Vzz_1e21_V_per_m2": 2.91, "asymmetry": 0.11}, "O1": {"Vzz_1e21_V_per_m2": 14.1, "asymmetry": 0.36, "isotope": "17O", "quadrupole_coupling_size_MHz": 8.73, "highest_NQR_line_MHz": 2.56}, "O2": {"Vzz_1e21_V_per_m2": -13.9, "asymmetry": 0.65, "isotope": "17O", "quadrupole_coupling_size_MHz": 8.63, "highest_NQR_line_MHz": 2.42}, "O3": {"Vzz_1e21_V_per_m2": 13.7, "asymmetry": 0.21, "isotope": "17O", "quadrupole_coupling_size_MHz": 8.49, "highest_NQR_line_MHz": 2.52}, "S": {"Vzz_1e21_V_per_m2": -20.2, "asymmetry": 0.11, "isotope": "33S", "quadrupole_coupling_size_MHz": 33.9, "highest_NQR_line_MHz": 17.0}}}, "structure": {"cell": {"a": 6.172, "b": 7.17, "c": 7.732, "alpha": 98.83, "beta": 92.27, "gamma": 113.06}, "sites": [["N", "2i", 0.0356, 0.8662, 0.7544], ["H", "2i", 0.2929, 0.3343, 0.6398], ["H", "2i", 0.3128, 0.2063, 0.3224], ["H", "2i", 0.3182, 0.3798, 0.0724], ["H", "2i", 0.3879, 0.9211, 0.8134], ["H", "2i", 0.4389, 0.7995, 0.5007], ["H", "2i", 0.4397, 0.2778, 0.9324], ["Ni", "1a", 0, 0, 0], ["C", "2i", 0.0801, 0.7304, 0.4087], ["C", "2i", 0.1373, 0.2773, 0.544], ["C", "2i", 0.1504, 0.2069, 0.3693], ["C", "2i", 0.2426, 0.8653, 0.709], ["C", "2i", 0.271, 0.7981, 0.5368], ["O", "2i", 0.1905, 0.862, 0.1181], ["O", "2i", 0.3217, 0.248, 0.0168], ["O", "2i", 0.3265, 0.6049, 0.1939], ["S", "2i", 0.1104, 0.6554, 0.1785]], "relaxed_in": "r²SCAN+rVV10", "starting_structure": "a measured one from the Crystallography Open Database"}, "ground_state": {"method": "r²SCAN+rVV10", "program": "our DFT code", "energy_above_hull_meV_per_atom": 250, "magnetic_order": "ferromagnetic", "kind_of_order_is_decided_in_this_method": false}, "notes_on_the_results": {"notes": ["By Löwdin's projections, N's p orbital along the axis of Vzz holds 1.56 electrons, and the two across it 1.19 each on average. These counts move charge from anions to cations, so they compare only between sites with like neighbours, and to about 0.03 electron. In our tests such counts followed large changes of a gradient, but not always those of about 10%.", "Where the asymmetry is near 1, Vzz's sign and axis say little.", "The remaining notes are on the crystal's structure and ground state.", "Its volume ends 7% smaller than in the measured structure from which it began. The calculation leaves out thermal and zero-point expansion.", "The magnetic order is undecided, since the lowest states are too close to rank with confidence.", "The gap depends on the order: in r²SCAN+rVV10 and on the same k-points, another state, with opposed spins and no net moment, has a gap that is 0.07 eV wider."]}, "run_times": {"this_property": ["Our DFT code, r²SCAN+rVV10 single point with electric field gradients (33 atoms, 144 k-points, spin-polarised): 85 s on 16 vCPUs (AMD EPYC).", "Our DFT code, r²SCAN+rVV10 single point (33 atoms, 144 k-points, spin-polarised): 1.9 min on 16 vCPUs (AMD EPYC).", "Together these used 52 vCPU-minutes."]}}